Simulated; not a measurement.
{"formula": "La7Fe2Bi3", "space_group": "Cmmm", "property": "orbital make-up of the electronic states", "method": {"name": "r²SCAN+rVV10, with Löwdin's projections of the states", "program": "our DFT code", "known_error": "In our tests on 61 crystals, our DFT code and VASP agreed within 0.05 eV on a centre and 1 point on a share nine times in ten, but another choice of orbitals often changes a share by 10 to 60% of itself, and typically moves a centre by 0.1 eV, or by 0.3 for an early metal's d and 0.7 for a metal's p."}, "notes": ["Our DFT code projects the states on free atoms' orbitals, made orthogonal by Löwdin's method, and our own script averages over energy, so counts and shares are approximate.", "A shell's centre is the mean energy of the middle 80% of its filled states, over all its element's atoms, and its marks are the means around their 10% and 90% points. Its count includes its share of the bonds, so a formally empty shell has one too.", "Energies are from the Fermi level, and states are counted down to −12 eV, or −17 for La 5d, Bi 6s and Bi 6p. A shell may have gaps between its marks, so its centre is a mean and needn't be a level. Weight in a distant band can pull a mark far out, and the centre too.", "Densities of states are of both spins, and are converged to about 5%, except beside narrow peaks and in dips. Those at the Fermi level are averaged over about 0.1 eV, so beside a steep edge they take in its tail.", "The rest of the states lies in shells that aren't named, such as most elements' outer s, or in no orbital, as between the atoms. Most metals' empty p shells aren't projected on, so their neighbours' counts and shares take in part of that weight.", "The d shell of La is wide enough to take in part of the neighbours' states, so its weight in the filled states and at the Fermi level can be too high.", "The f shell of La is empty in the free atom, so its count is mixed in from other states, and its weight in the filled states and at the Fermi level depends much on the projection.", "These states are calculated without spin–orbit coupling, which would split Bi 6p.", "The remaining notes are on the crystal's structure and ground state.", "r²SCAN puts the magnetic metals Cr, Fe and Co too low in energy beside many of their compounds, so one that has been made can seem unstable, most of all where that element is among its competing phases."], "caution": "The crystal's structure or ground state is in some doubt; see the notes after the results.", "values": {"filled_shells": {"La 5d": {"electrons_per_atom": 2.2, "centre_eV": -2.08, "lower_mark_eV": -4.4, "upper_mark_eV": -0.4}, "La 4f": {"electrons_per_atom": 0.2, "centre_eV": -1.44, "lower_mark_eV": -2.6, "upper_mark_eV": -0.3}, "Fe 3d": {"electrons_per_atom": 7.0, "centre_eV": -1.92, "lower_mark_eV": -2.8, "upper_mark_eV": -1.0}, "Bi 6s": {"electrons_per_atom": 1.6, "centre_eV": -10.81, "lower_mark_eV": -11.0, "upper_mark_eV": -10.6}, "Bi 6p": {"electrons_per_atom": 3.7, "centre_eV": -2.39, "lower_mark_eV": -3.3, "upper_mark_eV": -1.4}}, "states_at_the_fermi_level_per_eV_per_atom": 0.5, "mean_states_per_eV_per_atom_in_ranges_from_the_fermi_level": {"−1.5 to 0 eV": 0.62, "−0.3 to 0 eV": 0.58, "0 to 0.3 eV": 0.59, "0 to 1.5 eV": 1.15}, "shares_at_the_fermi_level_percent": {"La 5d": 62, "Fe 3d": 13, "La 4f": 8, "Bi 6p": 4, "the rest": 11}, "states_at_the_fermi_level_per_eV_per_atom_of_its_element": {"La 5d": 0.53, "La 4f": 0.071, "Fe 3d": 0.4, "Bi 6s": 0.008, "Bi 6p": 0.082}}, "structure": {"cell": {"a": 5.223, "b": 27.211, "c": 4.949}, "sites": [["La", "2a", 0, 0, 0], ["La", "4i", 0, 0.2046, 0], ["La", "4i", 0, 0.4025, 0], ["La", "4j", 0, 0.0991, 0.5], ["Fe", "4i", 0, 0.0923, 0], ["Bi", "2c", 0.5, 0, 0.5], ["Bi", "4j", 0, 0.3103, 0.5]], "relaxed_in": "r²SCAN+rVV10", "starting_structure": "a calculated one from the Alexandria database"}, "ground_state": {"method": "r²SCAN+rVV10", "program": "our DFT code", "energy_above_hull_meV_per_atom": 157, "magnetic_order": "antiferromagnetic", "kind_of_order_is_decided_in_this_method": false}, "notes_on_the_results": {"notes": ["Within 1.5 eV of the Fermi level the density of states, per eV and atom and averaged over about 0.1 eV, is highest (2.56) at the upper end of that range. Within 1.5 eV of the Fermi level it is lowest (0.34) at −0.70 eV.", "The remaining notes are on the crystal's structure and ground state.", "The magnetic order is undecided, since the lowest states are too close to rank with confidence. DFT often gives a metal weak moments that the real one lacks, so this one's may not be real."]}, "run_times": {"this_property": ["Our DFT code, r²SCAN+rVV10 single point with density of states (24 atoms, 7×7×7 k-mesh, 13×13×13 k-mesh for the density of states, spin-polarised): 37 min on 16 vCPUs (Intel Xeon)."]}}